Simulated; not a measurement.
{"formula": "FeScIn2O6", "space_group": "R3", "property": "infrared spectrum", "method": {"name": "r²SCAN+U (U = 2.5 eV on Fe), from the harmonic vibrations at Γ and the Born charges, with those charges from Berry phases, and with the electronic permittivity in HSE06", "program": "dft", "known_error": "In our tests of r²SCAN on 200 measured infrared and Raman lines of 41 crystals, half of the frequencies were within 1.6% and nine in ten within 7%, soft ones worst, but no intensity was compared with a measurement; none of those tests was on a magnet."}, "notes": ["In our tests HSE06's electronic permittivity was 5% below the measured one in MnO, and 7 to 25% below PBEsol+U's in four oxides.", "By symmetry, the optical modes are 9A + 9E, seen in both Raman and infrared spectra.", "Only a few kinds of bond are examined in naming a mode's motion, so it may also stretch others.", "The magnetic order has less symmetry than the atoms, and the modes are averaged over its domains, so any splitting that it causes is left out.", "The lines are at their harmonic, transverse frequencies. Stability away from Γ wasn't calculated. Intensities are areas, averaged over directions and for a mole of the formula as it's written. A relative one has the largest as 100. Brackets give the direction of the field that is absorbed. Only the main shares of the kinetic energy are given.", "The remaining notes are on the crystal's structure and ground state.", "In our tests on oxides, the gap in r²SCAN with a U missed measured ones by 0.5 eV on average, and was about as often too wide as too narrow.", "r²SCAN+U can choose the wrong magnetic order, or give one to a crystal that really has none."], "caution": "Some of these results are doubtful; see the notes after them.", "values": {"infrared_active_lines": 18, "strongest_line_cm-1": 420, "its_intensity_km_per_mol": 2233, "total_intensity_km_per_mol": 9291, "highest_polar_longitudinal_frequency_cm-1": 671, "lines": [{"frequency_cm-1": 143, "symmetry": "A (∥ c)", "relative_intensity": 0, "raman_active": true, "kinetic_energy": "In 81%"}, {"frequency_cm-1": 179, "symmetry": "E (⊥ c)", "relative_intensity": 0, "raman_active": true, "kinetic_energy": "In 90%"}, {"frequency_cm-1": 198, "symmetry": "A (∥ c)", "relative_intensity": 4, "raman_active": true, "kinetic_energy": "In 43%, Fe 25%, Sc 16%"}, {"frequency_cm-1": 224, "symmetry": "E (⊥ c)", "relative_intensity": 0, "raman_active": true, "kinetic_energy": "Fe 40%, In 32%, Sc 20%"}, {"frequency_cm-1": 265, "symmetry": "E (⊥ c)", "relative_intensity": 9, "raman_active": true, "kinetic_energy": "O 85%"}, {"frequency_cm-1": 269, "symmetry": "A (∥ c)", "relative_intensity": 83, "raman_active": true, "kinetic_energy": "O 66%, Fe 22%"}, {"frequency_cm-1": 285, "symmetry": "E (⊥ c)", "relative_intensity": 21, "raman_active": true, "kinetic_energy": "O 39%, Sc 31%, Fe 23%"}, {"frequency_cm-1": 302, "symmetry": "E (⊥ c)", "relative_intensity": 75, "raman_active": true, "kinetic_energy": "O 79%"}, {"frequency_cm-1": 323, "symmetry": "A (∥ c)", "relative_intensity": 2, "raman_active": true, "kinetic_energy": "Sc 53%, Fe 28%, In 17%"}, {"frequency_cm-1": 386, "symmetry": "A (∥ c)", "relative_intensity": 0, "raman_active": true, "kinetic_energy": "O 99%"}, {"frequency_cm-1": 391, "symmetry": "E (⊥ c)", "relative_intensity": 61, "raman_active": true, "kinetic_energy": "O 87%"}, {"frequency_cm-1": 420, "symmetry": "E (⊥ c)", "relative_intensity": 100, "raman_active": true, "kinetic_energy": "O 83%", "motion": "stretches Sc–O and Fe–O"}, {"frequency_cm-1": 478, "symmetry": "A (∥ c)", "relative_intensity": 34, "raman_active": true, "kinetic_energy": "O 96%", "motion": "stretches Sc–O and Fe–O"}, {"frequency_cm-1": 486, "symmetry": "A (∥ c)", "relative_intensity": 7, "raman_active": true, "kinetic_energy": "O 98%"}, {"frequency_cm-1": 487, "symmetry": "E (⊥ c)", "relative_intensity": 18, "raman_active": true, "kinetic_energy": "O 95%"}, {"frequency_cm-1": 561, "symmetry": "A (∥ c)", "relative_intensity": 0, "raman_active": true, "kinetic_energy": "O 100%"}, {"frequency_cm-1": 573, "symmetry": "E (⊥ c)", "relative_intensity": 1, "raman_active": true, "kinetic_energy": "O 97%"}, {"frequency_cm-1": 640, "symmetry": "A (∥ c)", "relative_intensity": 0, "raman_active": true, "kinetic_energy": "O 99%", "motion": "stretches Sc–O and Fe–O"}]}, "structure": {"cell": {"a": 5.354, "c": 14.276}, "sites": [["Fe", "3a", 0, 0, 0], ["Sc", "3a", 0, 0, 0.4984], ["In", "3a", 0, 0, 0.2136], ["In", "3a", 0, 0, 0.7123], ["O", "9b", 0.0159, 0.3768, 0.2695], ["O", "9b", 0.0183, 0.7146, 0.1005]], "relaxed_in": "r²SCAN+U (U = 2.5 eV on Fe)", "starting_structure": "a calculated one from the Alexandria database"}, "ground_state": {"method": "r²SCAN+U", "program": "dft", "energy_above_hull_meV_per_atom": 55, "magnetic_order": "antiferromagnetic"}, "notes_on_the_results": {"notes": ["The second strongest line, at 269 cm⁻¹, is 83% as strong as the strongest, so a small error could make them change places.", "The Born charges, as means over directions and each element's atoms, are 3.73 for Fe, 4.05 for Sc, 3.39 for In and −2.43 for O. A line's dipole needn't follow from the mean Born charges, since their principal values run from −3.25 to −1.71 for O."]}, "run_times": {"this_property": ["r²SCAN+U finite-difference Γ-point phonons with their ground state (20 atoms, 75 k-points, spin-polarised): 14 min on 16 vCPUs (Intel Xeon).", "r²SCAN+U single point with Berry-phase polarisation, 61 runs (20 atoms, 120 k-points, spin-polarised): 16 to 65 s each on 16 vCPUs, summing to 33 min.", "HSE06 single point (20 atoms, 18 k-points, spin-polarised): 25 s on 16 vCPUs (AMD EPYC).", "HSE06 DFPT permittivity and Born charges with their ground state (20 atoms, 18 k-points, further k-points of its own for the field's response, spin-polarised): 3.3 min on 32 vCPUs (AMD EPYC).", "Together these used 14 vCPU-hours."]}}